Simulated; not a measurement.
{"formula": "MgPd3", "space_group": "P6_3/mmc", "property": "electric field gradients and quadrupole couplings", "method": {"name": "r²SCAN", "program": "our DFT code", "known_error": "In our tests on 74 crystals, none a known magnet or with a U, 83 quadrupole couplings lay typically 10% from the measured ones, but small ones can be far off, and in four salts with nearly degenerate d orbitals Fe's Mössbauer splittings were mostly 1.6 to 3 times too large."}, "notes": ["The gradients are for atoms at rest. Vzz is the tensor's principal value of largest size. A coupling is the size of eQVzz/h, for the isotope's tabulated quadrupole moment Q (Stone, IAEA, INDC(NDS)-0833, 2021).", "The gradient at Pd is what is left of large parts that cancel. In our repeats of gradients over 0.3 × 10²¹ V/m² that passed our other checks, our DFT code's and VASP's sizes differed by over a quarter at 3 of 36 sites of Pd and 12 of 55 of Pt.", "The gradients are those of the magnetic state, whose order, uneven filling of the orbitals or slight distortion can give a site a gradient or an asymmetry that the structure's symmetry forbids. Where it makes a site's atoms differ, the largest is given. An NQR line leaves out the hyperfine field of that order, which would split it."], "caution": "Some of these results are doubtful; see the notes after them.", "values": {"sites": {"Mg": {"Vzz_1e21_V_per_m2": -0.02}, "Pd": {"Vzz_1e21_V_per_m2": -1.49, "asymmetry": 0.03, "isotope": "105Pd", "quadrupole_coupling_size_MHz": 23.7, "highest_NQR_line_MHz": 7.11}}}, "structure": {"cell": {"a": 5.587, "c": 4.514}, "sites": [["Mg", "2c", "1/3", "2/3", 0.25], ["Pd", "6h", 0.8333, 0.6666, 0.25]], "relaxed_in": "r²SCAN", "starting_structure": "a calculated one from the Alexandria database"}, "ground_state": {"method": "r²SCAN", "program": "our DFT code", "energy_above_hull_meV_per_atom": 21, "magnetic_order": "ferromagnetic", "kind_of_order_is_decided_in_this_method": false}, "notes_on_the_results": {"notes": ["At Pd, a coarser mesh of k-points may change the gradient by up to a quarter, or by 0.04 × 10²¹ V/m² where it is small.", "At Mg the asymmetry comes out as 0.00, with Vzz along c, and 25Mg's coupling and highest NQR line as 0.11 and 0.033 MHz. Only Vzz is given as a value, and it shows only that the gradient is near zero, since in a metal so small a one may be mostly the k-mesh's noise.", "The remaining notes are on the crystal's structure and ground state.", "The crystal lies 21 meV per atom above another structure of this formula, one from the Materials Project in space group I4/mmm.", "The magnetic order is undecided, since the lowest states are too close to rank with confidence. DFT often gives a metal weak moments that the real one lacks, so this one's may not be real."]}, "run_times": {"this_property": ["Our DFT code, r²SCAN single point with electric field gradients, 2 runs (8 atoms, spin-polarised): 19 s (2,016 k-points) and 53 s (4,050 k-points) on 16 vCPUs."]}}